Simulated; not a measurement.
{"formula": "LaYCo2Sn2C", "space_group": "Cm", "property": "Mössbauer parameters", "of": {"nucleus": "119Sn"}, "method": {"name": "r²SCAN", "program": "dft", "known_error": "In our tests its isomer shifts missed 27 measured ones by 0.12 mm/s on average, and its splittings were typically a quarter off, and too large for tin(II)."}, "notes": ["The parameters are for atoms at rest. Velocities are for the γ ray of 23.87 keV. The splitting has the sign of eQVzz, for the excited level's tabulated quadrupole moment Q of −132 mb (Stone, IAEA, INDC(NDS)-0833, 2021). A site's number counts its element's sites in the structure's order.", "The isomer shift is against CaSnO₃ or SnO₂, from the density at the nucleus by a straight line that is fitted to the measured shifts of 27 sites. How well it ranks similar crystals hasn't been tested.", "Spin–orbit coupling is left out, which can move the gradients at and beside Sn. In our tests it moved some heavy elements' by next to nothing, and Bi's in Bi₂Se₃ by over half.", "Where the asymmetry is near 1, the signs and Vzz's axis say little.", "The remaining notes are on the crystal's structure and ground state.", "r²SCAN puts the magnetic metals Cr, Fe and Co too low in energy beside many of their compounds, so one that has been made can seem unstable, most of all where that element is among its competing phases."], "values": {"sites": {"Sn1": {"isomer_shift_mm_per_s": 1.79, "quadrupole_splitting_mm_per_s": 1.36, "Vzz_1e21_V_per_m2": 14.3, "asymmetry": 0.97}, "Sn2": {"isomer_shift_mm_per_s": 1.81, "quadrupole_splitting_mm_per_s": -1.46, "Vzz_1e21_V_per_m2": 16.3, "asymmetry": 0.69, "Vzz_axis": "along a"}}, "mean_isomer_shift_mm_per_s": 1.8}, "structure": {"cell": {"a": 10.969, "b": 4.276, "c": 7.277, "beta": 126.28}, "sites": [["La", "2a", 0, 0, 0], ["Y", "2a", 0.1148, 0, 0.6538], ["Co", "2a", 0.3804, 0, 0.5858], ["Co", "2a", 0.7429, 0, 0.0695], ["Sn", "2a", 0.3888, 0, 0.2364], ["Sn", "2a", 0.7319, 0, 0.4271], ["C", "2a", 0.565, 0, 0.8205]], "relaxed_in": "r²SCAN", "starting_structure": "a calculated one from the Open Quantum Materials Database"}, "ground_state": {"method": "r²SCAN", "program": "dft", "energy_above_hull_meV_per_atom": 78, "magnetic_order": "none"}, "notes_on_the_results": {"notes": ["At Sn1 the asymmetry is so near 1 that the quadrupole splitting and Vzz have no sign.", "By Löwdin's projections, Sn1's valence shell holds 1.40 s and 3.02 p electrons, of which the p orbital along the axis of Vzz holds 1.10 electrons, and the two across it 0.96 each on average; Sn2's valence shell holds 1.40 s and 3.02 p electrons, of which the p orbital along the axis of Vzz holds 0.90 electrons, and the two across it 1.06 each on average. These counts move charge from anions to cations, so they compare only between sites with like neighbours, and to about 0.03 electron. In our tests an imbalance of under 0.2 electron followed the gradient poorly. In a few test crystals an s electron was worth about +3.6 mm/s of shift, and a p electron −0.4."]}, "run_times": {"this_property": ["r²SCAN single point with electric field gradients, 2 runs (7 atoms): 28 s (1,350 k-points) and 82 s (3,200 k-points) on 16 vCPUs (AMD EPYC).", "r²SCAN single point (7 atoms, 672 k-points): 24 s on 16 vCPUs (AMD EPYC).", "Together these used 36 vCPU-minutes."]}}